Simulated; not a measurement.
{"formula": "La2PdO4", "space_group": "I4/mmm", "property": "surface energy and work function", "of": {"face": "(1 0 1)", "terminations": ["PdO, with O at 0.97 Å beneath it as cut", "O, with La at 0.39 Å beneath it as cut"]}, "method": {"name": "r²SCAN on a slab", "program": "dft", "known_error": "In our r²SCAN tests, work functions were 0.2 eV too low on average and up to 0.7 (37 faces of 16 crystals), and five elements' mean surface energies within 21% of measurement; compounds' are untested."}, "notes": ["The surface stress is rough: in our test on one face of a metal, it went from 0.8 to 1.9 N/m with the mesh and the thickness.", "The cut breaks 14.9 La–O (2.39 to 2.78 Å) and 3.7 Pd–O (2.03 Å) bonds per nm², for the two new faces together.", "The slab's two sides differ, so its energy and stress are their means, and any pair of numbers is in the order of the terminations.", "The slab is bare and stoichiometric. A learned potential (PET-OMat) chose its cut and starting positions, from which r²SCAN relaxed it, with its middle held. A reconstruction may have been missed, and no other thickness was tried.", "The remaining notes are on the crystal's structure and ground state.", "A real form can lie above another if it is made at high pressure or temperature. DFT can also misrank two forms, as r²SCAN puts rutile above anatase, and hcp Co above bcc."], "caution": "The crystal's structure or ground state is in some doubt; see the notes after the results.", "structure": {"cell": {"a": 4.065, "c": 12.587}, "sites": [["La", "4e", 0, 0, 0.3493], ["Pd", "2a", 0, 0, 0], ["O", "4c", 0, 0.5, 0], ["O", "4d", 0, 0.5, 0.25]], "relaxed_in": "r²SCAN", "starting_structure": "a measured one from the Crystallography Open Database", "slab": {"atoms": 28, "thickness_A": 15.5, "surface_cell": {"a": 4.06, "b": 6.92, "gamma": 107.1}}}, "values": {"mean_surface_energy_J_per_m2": 1.05, "work_function_eV": [5.1, 4.18], "mean_tensile_surface_stress_averaged_over_directions_N_per_m": 1.2, "outer_atoms_move_out_from_slab_middle_A": [{"Pd": -0.11, "O": 0.0}, {"O": -0.05}]}, "ground_state": {"method": "r²SCAN", "program": "dft", "energy_above_hull_meV_per_atom": 43, "magnetic_order": "none"}, "notes_on_the_results": {"notes": ["Another cut of this face gives 1.0 J/m².", "Another cut of this face gives 1.02 J/m².", "The remaining notes are on the crystal's structure and ground state.", "Another structure of this formula, one from Alexandria in space group Cmce, lies 18 meV per atom below the crystal."]}, "run_times": {"this_property": ["The learned potential PET-OMat, first guess at the structure, which DFT may not use (7 atoms): 10 s on 4 vCPUs (AMD EPYC).", "The learned potential PET-OMat, screening and relaxations of candidate slabs, 3 runs (at most 112 atoms): from 97 s (1 face) to 10 min (12 faces) on 16 vCPUs (AMD EPYC), summing to 14 min.", "r²SCAN relaxation in a fixed cell, 6 runs (cell with vacuum): from 49 s (56 atoms, 27 k-points, 8 steps) to 1.8 min (56 atoms, 30 k-points, 6 steps) on 16 vCPUs (AMD EPYC), summing to 8.2 min.", "r²SCAN single point, 10 runs: from 31 s (14 atoms, 1,190 k-points) to 2.2 min (28 atoms, 112 k-points, cell with vacuum) on 16 vCPUs (AMD EPYC), summing to 13 min.", "r²SCAN single point, 2 runs (7 atoms): 65 s (1,904 k-points) and 85 s (2,254 k-points) on 4 vCPUs (AMD EPYC).", "Together these used 9.6 vCPU-hours.", "These runs were for 6 cuts of its faces together."]}}